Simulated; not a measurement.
{"material": "amorphous InGaZnO₄", "defect": "Nb in place of Zn", "method": "These results are calculated by density functional theory, in the hybrid HSE06 unless a key names another functional. The film is modelled by 6 periodic cells, with no surface, which were chosen from 8 for a low energy and a wide gap. First the learned potential PET-MAD-S 1.6 quenched them from the melt at about 60 K/ps, with springs to keep hot anions from pairing. r²SCAN then aged each by keeping whichever of over 100 local disturbances lowered it, and r²SCAN+rVV10 relaxed it to zero stress. Plain r²SCAN then relaxed its atoms once more. Each site is a random Zn atom of a cell. The film only relaxes about the defect, and isn't melted or annealed with it, so an impurity that was there during growth may be bonded otherwise. Our plane-wave PAW DFT code relaxed each charge at fixed volume and spin, first in r²SCAN (500 eV) from distorted starts and from the neighbouring charges' structures, and then in HSE06 (450 eV) from the best of those, at the k-point (¼, ¼, ¼), with Γ too for the band edges. Spin–orbit coupling and zero-point motion are left out. Charged cells have Kumagai and Oba's correction, and vertical levels that of Gake et al., both in our own code, with the film's dielectric constants from perturbation theory in r²SCAN, at Γ in one to three of its cells. A carrier that is trapped away from the defect gets a point charge of its own, even in a neutral cell. Where such a neutral has one pair and no spin, the defect's point charge is shifted by the dipole of the ions' moves. With a distant carrier the correction is rough, and can be off by more than the error stated below.", "known_error": "In our tests, mostly on vacancies, H and main-group guests in oxides and nitrides, a site's thermodynamic level in HSE06 moved by 0.05 eV in VASP at the same structures (root mean square), by 0.2 in a cell four times as large, and by 0.2 with 60% more starts, which moved a mean of six sites by 0.1. Most hardly moved, and a few by 1 eV or more. Those starts moved HSE06's vertical levels by 0.4 eV, and formation energies in both HSE06 and r²SCAN by 0.2, apart from two sites in Si₃N₄. Where we compared them, HSE06's gaps of such cells lay from about 1.5 eV under measured ones (SiO₂ and AlN) to about 1 over (Nb₂O₅), so whether a level near an edge is in a real film's gap isn't settled.", "check_against_measurements": "In HSE06, eleven vertical levels in amorphous oxides were 0.9 eV from measured absorption, photoemission and detrapping energies (root mean square), which misses our bar of 0.6, though an absorption also has the attraction that these leave out. The error in a change was 1.2 eV, against 2.1 for predicting none. HSE06's thermodynamic levels in two silicate glasses failed against redox potentials in melts: under 80% of pairs were in order, and changes were worse than predicting none. A melt compensates each charge and these cells don't, and the errors follow the defect's charge, by about 1 eV for each unit.", "definitions": "A level is the Fermi level at which two relaxed charges are equal in energy, whatever barrier lies between them. A vertical level keeps the atoms of its first charge, and has no attraction between electron and hole. Each method's edges are its own highest filled and lowest empty levels of the same cell with nothing added. They can be tail states, and they and the film's own traps can lie on the miscoordinated atoms that a fast quench leaves. U is the level at which a charge gains an electron less that at which it loses one. It is given only at sites where every carrier is on or beside the defect, and the spin on the Nb changes in both steps with no bond between anions made or broken, so its mean needn't be the difference of the mean levels. A carrier counts as spread if under about half of it lies in a sphere of 15 atoms' volume. So small a cell can't hold a shallow, hydrogen-like state. A state with no unpaired electron is spin-restricted. Each method has its own state of each charge, which is the lowest that it found before any correction, except that one with a spread carrier has to be 0.7 eV lower to count, and one with a carrier trapped elsewhere 0.5 eV. Charges that weren't tried can be lower, as the film itself can trap further carriers. A bond is any contact within 0.45 Å of the covalent radii's sum that no third atom bridges at over 80°. But two cations, or two anions, that have two N or O neighbours in common count as bonded only if they share a filled orbital near the gap. Formation energies have the Fermi level at the method's own valence edge, and exchange atoms with bcc Nb and hcp Zn. They leave out what the glass itself gained, where undoing the defect shows a gain. If the Nb held all the change, its formal valence would be the charge plus 2. An atom's spin or share is that in its Voronoi cell. Where a state lists contacts between the film's cations, two that have an N or O neighbour in common appear only if they share a filled orbital near the gap. A real bond can be missing from that list.", "charges_tried": ["+3", "+2", "+1", "0"], "site": "6 of 6", "place_angstrom": [1.59, 2.38, 10.54], "bonds_of_the_Zn_that_was_there_in_r2scan": "O at 1.92, O at 1.97, O at 2.09, O at 2.19, O at 2.24 Å", "the_host_cells_atoms_by_number_of_bonds_in_r2scan": {"Ga": {"4": 10, "5": 4, "6": 1}, "In": {"5": 8, "6": 7}, "O": {"3": 29, "4": 31}, "Zn": {"3": 1, "4": 10, "5": 4}}, "structure_before_relaxing_made_from_the_r2scan_host": {"lattice_angstrom": [[10.852, 0.009, 0.116], [0.005, 11.096, 0.023], [0.115, 0.02, 10.898]], "positions_angstrom": {"Ga1": [1.98, 8.16, 0.97], "Ga2": [5.51, 4.21, 3.62], "Ga3": [10.78, 1.68, 2.45], "Ga4": [3.16, 4.22, 8.77], "Ga5": [2.85, 0.72, 4.8], "Ga6": [7.01, 8.14, 6.9], "Ga7": [9.15, 3.21, 10.74], "Ga8": [-0.01, 5.17, 2.72], "Ga9": [3.76, 7.09, 9.47], "Ga10": [5.55, 5.18, 7.57], "Ga11": [4.86, 7.73, 2.02], "Ga12": [4.9, 6.99, 5.09], "Ga13": [1.64, 10.48, 9.37], "Ga14": [3.97, 1.52, 7.95], "Ga15": [0.06, 2.41, 5.04], "In16": [0.74, 5.44, 10.12], "In17": [9.33, 0.13, 10.84], "In18": [3.83, 9.48, 6.91], "In19": [6.89, 8.58, 10.39], "In20": [1.81, 6.89, 6.87], "In21": [9.7, 8.4, 8.48], "In22": [9.42, 7.43, 0.89], "In23": [0.25, 2.29, 8.01], "In24": [10.63, 9.72, 3.07], "In25": [7.03, 9.74, 2.78], "In26": [8.84, 0.07, 5.67], "In27": [7.78, 1.88, 2.81], "In28": [2.65, 11.22, 1.82], "In29": [6.36, 1.34, 10.68], "In30": [6.59, 5.05, 0.94], "O31": [7.24, 0.03, 4.24], "O32": [2.4, 2.44, 8.46], "O33": [6.36, 2.83, 1.26], "O34": [9.89, 6.07, 4.13], "O35": [5.69, 9.21, 1.35], "O36": [6.45, 10.56, 9.72], "O37": [4.61, 5.48, 9.2], "O38": [4.25, 0.77, 0.54], "O39": [7.52, 0.29, 1.38], "O40": [4.84, 8.38, 10.06], "O41": [3.23, 7.75, 5.34], "O42": [2.32, 6.85, 10.66], "O43": [8.4, 1.73, 9.76], "O44": [2.53, 4.11, 10.57], "O45": [-0.14, 0.96, 6.41], "O46": [4.26, 1.05, 6.19], "O47": [8.71, 8.5, 2.8], "O48": [10.74, 3.49, 9.83], "O49": [7.59, 7.55, 8.59], "O50": [2.96, 8.03, 8.11], "O51": [9.97, 6.67, 9.68], "O52": [7.92, 4.44, 10.33], "O53": [2.38, 10.36, 5.8], "O54": [7.41, 1.24, 6.77], "O55": [4.79, 6.08, 1.21], "O56": [9.07, 9.21, 10.45], "O57": [1.63, 5.49, 5.31], "O58": [1.62, 2.02, 1.53], "O59": [10.26, 9.62, 5.09], "O60": [10.41, 0.04, 1.59], "O61": [4.02, 0.57, 3.37], "O62": [1.85, 5.41, 2.53], "O63": [0.33, 8.14, 1.71], "O64": [2.05, 2.44, 4.96], "O65": [2.31, 9.88, 11.06], "O66": [9.35, 2.55, 1.52], "O67": [4.03, 3.65, 2.54], "O68": [5.84, 9.59, 6.77], "O69": [3.09, 8.12, 2.42], "O70": [3.36, 10.88, 8.65], "O71": [6.24, 2.58, 4.07], "O72": [5.53, 6.85, 6.8], "O73": [7.85, 7.39, 5.49], "O74": [10.42, 3.55, 6.54], "O75": [10.58, 7.14, 6.85], "O76": [5.79, 7.75, 3.66], "O77": [4.19, 3.95, 7.16], "O78": [1.3, 11.23, 3.43], "O79": [8.48, 9.68, 7.24], "O80": [10.24, 5.44, 1.14], "O81": [9.61, 1.44, 4.08], "O82": [7.25, 4.56, 7.67], "O83": [7.41, 6.98, 0.69], "O84": [0.5, 0.83, 9.68], "O85": [4.46, 5.23, 4.71], "O86": [0.61, 9.52, 8.22], "O87": [7.01, 5.08, 3.0], "O88": [1.76, 5.32, 8.25], "O89": [5.48, 2.07, 8.86], "O90": [0.21, 3.41, 3.37], "Zn91": [6.93, 10.81, 7.91], "Zn92": [4.45, 10.25, 10.31], "Zn93": [3.23, 5.01, 1.14], "Zn94": [7.74, 6.73, 3.68], "Zn95": [10.51, 5.32, 5.87], "Zn96": [7.19, 2.69, 8.01], "Zn97": [9.67, 7.8, 5.23], "Zn98": [2.2, 3.36, 3.05], "Zn99": [2.99, 4.13, 5.66], "Zn100": [5.96, 1.13, 5.34], "Zn101": [0.63, 10.22, 6.4], "Zn102": [4.82, 1.91, 2.2], "Zn103": [8.26, 5.74, 8.96], "Zn104": [2.43, 6.71, 3.83], "Nb105": [1.59, 2.38, 10.54]}}, "gap_in_hse06_ev": 2.77, "gap_in_r2scan_ev": 1.54, "levels": [{"charges": "+3/+2", "above_valence_edge_in_hse06_ev": null, "below_conduction_edge_in_hse06_ev": null, "notes_on_hse06": ["Here there is no value, as a carrier is spread over the cell at charge +2."]}, {"charges": "+2/+1", "above_valence_edge_in_hse06_ev": null, "below_conduction_edge_in_hse06_ev": null, "notes_on_hse06": ["Here there is no value, as a carrier is spread over the cell at charge +2."]}, {"charges": "+1/0", "above_valence_edge_in_hse06_ev": null, "below_conduction_edge_in_hse06_ev": null, "notes_on_hse06": ["Here there is no value, as a carrier is spread over the cell at charge 0."]}, {"charges": "+3/+1", "above_valence_edge_in_hse06_ev": null, "below_conduction_edge_in_hse06_ev": null, "notes_on_hse06": ["Here there is no value, as our model of point charges can't reliably place the carriers of charge +1."]}], "states_in_hse06": [{"charge": "+3", "unpaired_electrons": 0, "lowest_of_the_charges_tried_at_fermi_levels": "unknown, as one charge has no reliable energy", "formation_energy_in_r2scan_ev": -7.73, "correction_included_in_hse06_ev": 1.24, "bonds_of_the_added_Nb": "O at 1.83, O at 1.84, O at 2.00, O at 2.02, O at 2.11, O at 2.57 Å", "unpaired_electrons_tried_in_either_method": [0], "starts": {"HSE06": 1, "r²SCAN": 7}, "largest_force_ev_per_angstrom": 0.016, "relaxed_positions_of_atoms_that_moved_over_0.15_angstrom": {"Ga3": [10.74, 1.69, 2.72], "Ga4": [3.34, 4.26, 8.71], "Ga5": [2.78, 1.15, 4.91], "Ga7": [9.53, 3.71, 11.27], "Ga10": [5.65, 5.42, 7.59], "Ga11": [4.86, 7.75, 1.57], "Ga12": [5.46, 7.17, 4.85], "Ga13": [1.76, 10.31, 9.2], "Ga14": [4.11, 1.42, 8.02], "Ga15": [-0.05, 2.31, 5.16], "In17": [9.55, 0.16, 11.06], "In18": [3.88, 9.58, 6.78], "In19": [6.97, 8.65, 10.14], "In20": [1.6, 7.1, 7.16], "In22": [9.36, 7.39, 0.71], "In23": [-0.51, 2.15, 8.23], "In24": [10.38, 9.48, 2.96], "In25": [6.94, 9.69, 2.64], "In26": [8.72, 0.04, 5.58], "In27": [7.62, 1.84, 2.83], "In28": [3.69, 9.78, 3.47], "In29": [6.79, 1.43, 10.52], "In30": [6.5, 5.02, 0.78], "O31": [7.06, -0.06, 4.16], "O32": [2.75, 2.48, 8.67], "O33": [6.16, 2.6, 1.21], "O35": [5.02, 9.74, 1.73], "O36": [6.27, 10.57, 9.85], "O38": [3.5, 1.18, 0.21], "O39": [7.62, 0.19, 1.33], "O40": [4.89, 8.25, 10.54], "O41": [3.98, 8.33, 4.93], "O43": [8.74, 1.37, 9.57], "O45": [-0.34, 0.89, 6.56], "O47": [8.62, 8.43, 2.54], "O48": [10.86, 3.41, 9.98], "O50": [3.17, 8.03, 8.05], "O52": [8.04, 4.31, 10.41], "O53": [2.44, 10.38, 5.43], "O57": [1.79, 5.97, 5.45], "O58": [1.29, 2.36, 1.42], "O60": [10.66, 0.0, 1.81], "O61": [3.88, 0.7, 3.45], "O63": [0.25, 8.0, 1.6], "O64": [2.32, 2.94, 5.19], "O65": [2.38, 9.66, 10.8], "O66": [9.29, 2.33, 1.55], "O68": [5.87, 9.7, 6.97], "O72": [5.56, 6.99, 6.72], "O73": [7.52, 7.61, 5.21], "O75": [10.39, 7.05, 6.9], "O76": [5.98, 7.75, 3.11], "O77": [4.42, 4.11, 7.14], "O78": [1.0, 12.19, 4.1], "O80": [10.18, 5.27, 1.16], "O81": [9.31, 1.52, 4.15], "O83": [7.32, 7.03, 0.48], "O84": [0.82, 0.8, 9.72], "O85": [4.54, 5.55, 4.46], "O86": [0.75, 9.38, 7.96], "O87": [7.01, 4.98, 2.8], "O89": [5.72, 1.95, 8.77], "O90": [0.07, 3.52, 3.55], "Zn91": [6.89, 11.0, 7.99], "Zn92": [4.34, 10.29, 10.66], "Zn93": [3.13, 4.97, 1.25], "Zn94": [7.84, 6.64, 3.41], "Zn96": [7.0, 2.87, 7.55], "Zn97": [9.48, 7.76, 5.32], "Zn98": [2.09, 3.47, 3.31], "Zn99": [3.17, 4.54, 5.76], "Zn101": [0.67, 10.36, 6.14], "Zn102": [4.43, 1.83, 1.94], "Zn104": [2.76, 6.64, 3.86], "Nb105": [2.08, 2.09, 10.64]}}, {"charge": "+2", "unpaired_electrons": 1, "carriers": "some spread over the cell", "lowest_of_the_charges_tried_at_fermi_levels": "unknown, as one charge has no reliable energy", "bonds_of_the_added_Nb": "O at 1.83, O at 1.84, O at 2.00, O at 2.02, O at 2.12, O at 2.54 Å", "atoms_with_most_spin": [{"atom": "In24", "spin": 0.04, "from_the_added_atom_angstrom": 5.4, "bonds": "O at 2.00, O at 2.03, O at 2.06, O at 2.10 Å"}], "unpaired_electrons_tried_in_either_method": [1], "starts": {"HSE06": 2, "r²SCAN": 10}, "largest_force_ev_per_angstrom": 0.018, "relaxed_positions_of_atoms_that_moved_over_0.15_angstrom": {"Ga3": [10.73, 1.69, 2.72], "Ga4": [3.35, 4.26, 8.72], "Ga5": [2.78, 1.16, 4.92], "Ga7": [9.54, 3.7, 11.28], "Ga10": [5.65, 5.42, 7.59], "Ga11": [4.86, 7.75, 1.58], "Ga12": [5.46, 7.18, 4.86], "Ga13": [1.76, 10.31, 9.21], "Ga14": [4.11, 1.42, 8.03], "Ga15": [-0.05, 2.32, 5.17], "In17": [9.54, 0.15, 11.07], "In18": [3.87, 9.58, 6.79], "In19": [6.97, 8.65, 10.16], "In20": [1.59, 7.11, 7.17], "In22": [9.35, 7.38, 0.72], "In23": [-0.52, 2.15, 8.23], "In24": [10.41, 9.46, 2.98], "In25": [6.94, 9.7, 2.64], "In26": [8.72, 0.04, 5.58], "In27": [7.61, 1.85, 2.84], "In28": [3.66, 9.79, 3.47], "In29": [6.79, 1.44, 10.53], "In30": [6.49, 5.0, 0.78], "O31": [7.06, -0.06, 4.17], "O32": [2.75, 2.48, 8.68], "O33": [6.15, 2.62, 1.21], "O35": [5.01, 9.74, 1.74], "O36": [6.26, 10.58, 9.85], "O38": [3.5, 1.19, 0.22], "O40": [4.89, 8.24, 10.55], "O41": [3.98, 8.34, 4.93], "O43": [8.74, 1.37, 9.57], "O45": [-0.33, 0.89, 6.57], "O47": [8.62, 8.43, 2.55], "O48": [10.88, 3.41, 9.99], "O50": [3.18, 8.03, 8.06], "O52": [8.05, 4.3, 10.41], "O53": [2.44, 10.4, 5.44], "O57": [1.79, 5.98, 5.45], "O58": [1.29, 2.37, 1.43], "O60": [10.65, 0.0, 1.82], "O61": [3.89, 0.71, 3.46], "O63": [0.26, 7.98, 1.6], "O64": [2.32, 2.95, 5.2], "O65": [2.39, 9.67, 10.81], "O66": [9.29, 2.34, 1.56], "O68": [5.87, 9.71, 6.97], "O72": [5.55, 6.99, 6.73], "O73": [7.51, 7.61, 5.22], "O75": [10.38, 7.05, 6.91], "O76": [5.98, 7.75, 3.11], "O77": [4.42, 4.11, 7.15], "O78": [1.0, 12.2, 4.11], "O80": [10.18, 5.26, 1.16], "O81": [9.31, 1.53, 4.16], "O83": [7.32, 7.01, 0.49], "O84": [0.83, 0.8, 9.73], "O85": [4.54, 5.56, 4.47], "O86": [0.75, 9.38, 7.97], "O87": [7.01, 4.98, 2.81], "O89": [5.71, 1.98, 8.79], "O90": [0.07, 3.52, 3.56], "Zn91": [6.91, 10.98, 8.01], "Zn92": [4.35, 10.29, 10.68], "Zn93": [3.13, 4.97, 1.26], "Zn94": [7.83, 6.65, 3.4], "Zn96": [7.01, 2.87, 7.56], "Zn97": [9.48, 7.76, 5.32], "Zn98": [2.09, 3.47, 3.32], "Zn99": [3.17, 4.55, 5.77], "Zn101": [0.67, 10.36, 6.15], "Zn102": [4.43, 1.83, 1.95], "Zn104": [2.75, 6.66, 3.87], "Nb105": [2.08, 2.1, 10.65]}}, {"charge": "+1", "unpaired_electrons": 0, "carriers": "some trapped elsewhere in the film", "lowest_of_the_charges_tried_at_fermi_levels": "unknown, as one charge has no reliable energy", "bonds_of_the_added_Nb": "O at 1.83, O at 1.83, O at 1.98, O at 2.01, O at 2.14, O at 2.58 Å", "shortest_new_or_shortened_unbridged_contacts_between_the_films_cations": ["In24–In28 at 2.80 Å"], "trapped_pairs": [{"what": "a pair of electrons", "mainly_on": [{"atom": "In28", "share": 0.25, "from_the_added_atom_angstrom": 5.1, "bonds": "O at 2.15, O at 2.23, O at 2.27, O at 2.30, In at 2.79 Å"}, {"atom": "In24", "share": 0.17, "from_the_added_atom_angstrom": 5.3, "bonds": "O at 2.05, O at 2.13, O at 2.13, O at 2.29, In at 2.79 Å"}]}], "other_minima": [{"uncorrected_energy_over_this_in_hse06_ev": 0.76, "unpaired_electrons": 0, "carriers": "some spread over the cell"}, {"uncorrected_energy_over_this_in_hse06_ev": 1.17, "unpaired_electrons": 2, "carriers": "some away from the defect"}, {"uncorrected_energy_over_this_in_hse06_ev": 1.53, "unpaired_electrons": 2, "carriers": "some away from the defect"}], "unpaired_electrons_tried_in_either_method": [0, 2], "starts": {"HSE06": 4, "r²SCAN": 20}, "largest_force_ev_per_angstrom": 0.032, "relaxed_positions_of_atoms_that_moved_over_0.15_angstrom": {"Ga2": [5.37, 4.19, 3.55], "Ga3": [10.68, 1.68, 2.77], "Ga4": [3.32, 4.23, 8.71], "Ga5": [2.8, 1.16, 4.98], "Ga7": [9.54, 3.68, 11.28], "Ga10": [5.62, 5.39, 7.56], "Ga11": [5.0, 7.67, 1.71], "Ga12": [5.13, 7.18, 4.89], "Ga13": [1.72, 10.34, 9.26], "Ga14": [4.11, 1.44, 8.06], "Ga15": [-0.01, 2.35, 5.21], "In17": [9.46, 0.13, 11.14], "In20": [1.55, 7.05, 7.11], "In23": [-0.53, 2.18, 8.29], "In24": [10.83, 9.43, 3.04], "In27": [7.59, 1.86, 2.88], "In28": [2.67, 9.75, 3.6], "In29": [6.73, 1.45, 10.56], "In30": [6.54, 4.91, 0.88], "O31": [7.1, -0.05, 4.2], "O32": [2.71, 2.46, 8.68], "O33": [6.1, 2.63, 1.25], "O36": [6.26, 10.64, 9.77], "O38": [3.51, 1.19, 0.26], "O40": [4.84, 8.25, 10.25], "O41": [3.6, 8.25, 4.98], "O43": [8.74, 1.41, 9.64], "O45": [-0.35, 0.95, 6.63], "O47": [8.8, 8.43, 2.68], "O48": [10.88, 3.43, 10.01], "O50": [3.08, 8.01, 7.98], "O52": [8.02, 4.22, 10.42], "O53": [2.35, 10.52, 5.72], "O55": [4.81, 5.92, 1.2], "O57": [1.67, 5.9, 5.41], "O58": [1.25, 2.33, 1.46], "O60": [10.5, 0.01, 1.89], "O61": [3.8, 0.48, 3.5], "O63": [0.32, 7.91, 1.46], "O64": [2.26, 2.92, 5.23], "O65": [2.41, 9.68, 10.82], "O66": [9.26, 2.4, 1.64], "O67": [3.87, 3.54, 2.58], "O69": [3.23, 7.99, 2.25], "O71": [6.1, 2.62, 4.14], "O72": [5.52, 6.98, 6.68], "O73": [7.72, 7.56, 5.37], "O74": [10.36, 3.55, 6.7], "O75": [10.38, 7.1, 6.93], "O76": [5.99, 7.72, 3.36], "O77": [4.37, 4.1, 7.1], "O78": [0.99, 12.2, 4.13], "O80": [10.16, 5.24, 1.17], "O81": [9.29, 1.61, 4.24], "O82": [7.29, 4.71, 7.71], "O83": [7.37, 6.88, 0.48], "O84": [0.83, 0.83, 9.78], "O85": [4.4, 5.5, 4.47], "O86": [0.65, 9.42, 8.1], "O87": [6.97, 4.95, 2.93], "O89": [5.64, 2.11, 8.86], "O90": [0.08, 3.53, 3.59], "Zn94": [7.79, 6.59, 3.64], "Zn96": [6.99, 2.87, 7.61], "Zn98": [2.06, 3.44, 3.31], "Zn99": [3.07, 4.54, 5.77], "Zn101": [0.56, 10.35, 6.32], "Zn102": [4.38, 1.72, 2.06], "Zn103": [8.24, 5.74, 9.13], "Zn104": [2.61, 6.68, 3.83], "Nb105": [2.09, 2.1, 10.7]}}, {"charge": "0", "unpaired_electrons": 1, "carriers": "some spread over the cell", "lowest_of_the_charges_tried_at_fermi_levels": "unknown, as one charge has no reliable energy", "bonds_of_the_added_Nb": "O at 1.83, O at 1.84, O at 1.98, O at 2.00, O at 2.14, O at 2.56 Å", "shortest_new_or_shortened_unbridged_contacts_between_the_films_cations": ["In24–In28 at 2.79 Å"], "atoms_with_most_spin": [{"atom": "In23", "spin": 0.05, "from_the_added_atom_angstrom": 3.6, "bonds": "O at 2.08, O at 2.12, O at 2.15, O at 2.18, O at 2.50 Å"}], "unpaired_electrons_tried_in_either_method": [1, 3], "starts": {"HSE06": 2, "r²SCAN": 13}, "largest_force_ev_per_angstrom": 0.022, "relaxed_positions_of_atoms_that_moved_over_0.15_angstrom": {"Ga2": [5.37, 4.21, 3.56], "Ga3": [10.68, 1.7, 2.77], "Ga4": [3.33, 4.23, 8.71], "Ga5": [2.8, 1.18, 4.99], "Ga7": [9.54, 3.7, 11.28], "Ga10": [5.62, 5.4, 7.54], "Ga11": [5.0, 7.69, 1.65], "Ga12": [5.15, 7.21, 4.87], "Ga13": [1.74, 10.34, 9.27], "Ga14": [4.12, 1.43, 8.08], "Ga15": [-0.01, 2.36, 5.21], "In17": [9.48, 0.14, 11.13], "In18": [3.86, 9.58, 6.8], "In20": [1.55, 7.08, 7.12], "In23": [-0.57, 2.21, 8.27], "In24": [10.85, 9.45, 3.05], "In27": [7.59, 1.88, 2.88], "In28": [2.68, 9.77, 3.6], "In29": [6.74, 1.46, 10.56], "O31": [7.1, -0.03, 4.2], "O32": [2.72, 2.46, 8.68], "O33": [6.11, 2.64, 1.26], "O35": [5.68, 9.39, 1.3], "O36": [6.25, 10.64, 9.76], "O38": [3.5, 1.19, 0.27], "O40": [4.84, 8.21, 10.33], "O41": [3.63, 8.29, 4.97], "O43": [8.73, 1.42, 9.64], "O45": [-0.35, 0.96, 6.62], "O48": [10.89, 3.43, 10.02], "O50": [3.12, 8.01, 7.99], "O52": [8.03, 4.26, 10.41], "O53": [2.36, 10.54, 5.73], "O55": [4.8, 5.92, 1.22], "O57": [1.68, 5.94, 5.41], "O58": [1.26, 2.35, 1.46], "O60": [10.51, 0.03, 1.9], "O61": [3.81, 0.5, 3.51], "O63": [0.32, 7.92, 1.47], "O64": [2.26, 2.94, 5.24], "O65": [2.42, 9.67, 10.83], "O66": [9.26, 2.42, 1.64], "O67": [3.87, 3.54, 2.59], "O69": [3.23, 7.98, 2.25], "O71": [6.11, 2.64, 4.16], "O72": [5.53, 6.99, 6.66], "O73": [7.71, 7.58, 5.35], "O74": [10.36, 3.57, 6.68], "O75": [10.37, 7.1, 6.93], "O76": [5.99, 7.74, 3.32], "O77": [4.37, 4.12, 7.09], "O78": [1.0, 12.23, 4.12], "O80": [10.15, 5.26, 1.17], "O81": [9.29, 1.62, 4.23], "O82": [7.3, 4.72, 7.67], "O83": [7.33, 6.94, 0.56], "O84": [0.85, 0.82, 9.79], "O85": [4.4, 5.53, 4.46], "O86": [0.68, 9.41, 8.1], "O89": [5.64, 2.13, 8.86], "O90": [0.08, 3.55, 3.59], "Zn92": [4.37, 10.19, 10.48], "Zn96": [7.0, 2.87, 7.63], "Zn98": [2.06, 3.44, 3.31], "Zn99": [3.07, 4.57, 5.77], "Zn101": [0.56, 10.36, 6.33], "Zn102": [4.39, 1.73, 2.07], "Zn104": [2.63, 6.69, 3.82], "Nb105": [2.09, 2.11, 10.69]}}]}